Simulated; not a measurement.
{"title": "SiHCl(g) → SiHCl*, at an atom of a step's edge and the lower terrace's nearest (bare C and bare Si) on otherwise H-covered 4H-SiC(0001) with bilayer steps", "sort": "addition to dangling bonds", "process": "epitaxy on 4H-SiC from the vapour, or its doping, pretreatment or contamination", "equation": "SiHCl(g) → SiHCl*", "surface": "H-covered 4H-SiC(0001) with bilayer steps: the face that ends in Si, with a strip of the top bilayer, four zigzag chains wide, that runs along ⟨11-20⟩ and repeats every eight. The slab is two atomic layers thinner between the strips. The site is at the edge that ends in atoms with one dangling bond each. At the other edge, a top atom of Si is bonded to the lower terrace, and one of C bears two H. The terraces are far narrower than an off-axis wafer's, and only one of the polytype's two sorts of bilayer is on top. Each dangling bond bears H, except at the reacting site. The site is an atom of a step's edge and the lower terrace's nearest (C and Si), which are bare. What it costs to uncover a site isn't counted. In the equation, * marks a group on the surface.", "molecules": ["chlorosilylene"], "series": [{"series": "addition to dangling bonds, as the reaction changes (crystal: 4H-SiC; face: (0001) with bilayer steps; cover of the other sites: H; at an atom of a step's edge and the lower terrace's nearest (bare C and bare Si))", "what_changes": "the reaction", "here": "SiHCl(g) → SiHCl*"}, {"series": "addition to dangling bonds, as the site changes (reaction: SiHCl(g) → SiHCl*; crystal: 4H-SiC; face: (0001) with bilayer steps; cover of the other sites: H)", "what_changes": "the site", "here": "at an atom of a step's edge and the lower terrace's nearest (bare C and bare Si)"}, {"series": "addition to dangling bonds, as the face changes (reaction: SiHCl(g) → SiHCl*; crystal: 4H-SiC; cover of the other sites: H; site: an atom of a step's edge and the lower terrace's nearest)", "what_changes": "the face", "here": "(0001) with bilayer steps, at an atom of a step's edge and the lower terrace's nearest (bare C and bare Si)"}], "method": {"slab": "The slab has 6 atomic layers, and was built at the bulk's r²SCAN+rVV10 lattice constants. Its lowest two layers are held, as is the underside's ending of H. The top's reconstruction and cover were chosen, and weren't tested against others. For this record DFT relaxed all but the 96 held atoms of the slab's 222 (Si₈₀C₈₀H₆₂), in a periodic cell of 12.30 by 21.30 Å at 90° (2.62 nm²) that is 22.5 Å high.", "dft": "Plane-wave PAW DFT in our DFT code, with a cutoff of 510 eV (around which the plane waves fade out), the single k-point (0.25, 0.25), Gaussian smearing of 0.02 eV and a dipole correction. Each gas is one molecule in a box, at the same cutoff. Structures were converged on r²SCAN+rVV10's own forces, to 0.03 eV/Å unless a doubt says otherwise, by our optimiser, in which a learned potential only chooses the next point. Each energy is then a single point with a search for lower electronic states, magnetic ones included. The values in HSE06-D3(BJ), rev-vdW-DF2 and RPBE are such single points on r²SCAN+rVV10's structures, and not those methods' own minima or saddles. RPBE has no dispersion term, so can put a state that dispersion binds, as it does a large adsorbed molecule, far too high.", "search": "Paths were searched with the potential PET-MAD (PET-MAD-S 1.6, learned from r²SCAN without spin), with D3(BJ) added. From 1 choice of reacting atoms it relaxed 96 poses with the bonds half made, tried to climb from 5 of them to saddles, and drove the bonds from 10 other starts, and found 8 paths, repeats included. DFT puts this surface lowest with opposed spins on its two bare atoms, but the potential knows no spin and searched on the closed shell's structure, so a radical's route could have been missed. One of the lowest paths was then tried in DFT. A lower path, or another reaction altogether, may exist. Any barrier between the gas and the path's start wasn't searched for in DFT.", "zero_point_terms": "They are harmonic, from the vibrations of 13 atoms at and around the reacting bonds, with all the others held. Each is for r²SCAN+rVV10's own states, and needn't suit a method whose value is between others."}, "known_errors": ["This sort of step missed our check against measurements. Against the measured activation energy of acetylene's sticking on Si(001), with zero-point terms added and the lowest of our mechanisms, r²SCAN+rVV10 was 0.50 eV too low (311% of its size). On the same structures the error was 0.48 eV (302%) in HSE06-D3(BJ), 0.41 eV (255%) in rev-vdW-DF2, 0.01 eV (6%) in RPBE. An apparent activation energy of sticking is only a rough measure of the saddle's energy from the gas.", "In 94 random steps of this kind, a second search with two to four times the tries found a path more than 0.1 eV lower, or one with no barrier, in 6, where barriers averaged 1.0 eV. Six slower ones hadn't ended, and neither search can find a mechanism that wasn't among its routes.", "On our structures, mostly of non-metals, VASP's single points repeated 133 of r²SCAN+rVV10's barriers to 0.008 eV on average (1% of their mean size), and 159 reaction energies to 0.012 eV (1%). A finer k-mesh moved such values by under 0.01 eV on average (under 1%), and by 0.17 eV at most.", "Energies are electronic ones, extrapolated to no smearing, with no zero-point, thermal or entropy terms and no spin–orbit coupling. They hold for this slab and coverage, and the slab's size wasn't varied for this case."], "reacting_bonds": {"site_and_mechanism": "the Si atom bridges the two sites", "bonds_to_form": ["Si223–C30", "Si223–Si50"]}, "outcome": "No barrier was found along this path. DFT followed it downhill to the reacted state. It starts 0.23 eV below the reactants apart, with the gas's nearest atom 3.3 Å from one of the surface's.", "values": [{"quantity": "barrier from the path's start to its end", "definition": "No saddle was found, in r²SCAN+rVV10. The other methods didn't test that.", "eV": {"r²SCAN+rVV10": 0.0}}, {"quantity": "reaction energy", "definition": "The energy of the path's end less that of the reactants apart. It's negative where the step releases energy. The product is the minimum in which this path ends, and may not be the lowest.", "eV": {"r²SCAN+rVV10": -4.81, "HSE06-D3(BJ)": -5.21, "rev-vdW-DF2": -4.62, "RPBE": -3.86}, "agreement": "The slab's 3 methods with dispersion agree on the sign, and span 0.59 eV, or 12% of r²SCAN+rVV10's value. RPBE, without dispersion, has the same sign as r²SCAN+rVV10.", "zero_point_term_to_add_eV": {"r²SCAN+rVV10": 0.14}}], "states": {"about": "All of these are r²SCAN+rVV10's, unless a key names another method. An atom's number is its place in the cell, and a bonded neighbour is any atom within about 1.3 times the sum of the covalent radii, which at a saddle can be a mere contact. Energies count from the surface before the step, with any arriving gas far away. Stiff vibrations are the harmonic ones above 1300 cm⁻¹, of the atoms around the reacting bonds alone. Bader's charges are left out where their basins were doubtful, and on a slab with covalent bonds between like atoms, where their signs can mislead. Löwdin's are on another scale, and are too positive by the electrons that their orbitals miss, as their mean shows. Atoms' moments are Hirshfeld's. A slab's gap and edges are those of the whole thin slab at its k-points, surface states and underside included, so they aren't the material's own. Those points omit Γ, so they can overstate even the slab's gap, and serve only to compare states. Where a molecule has no bound empty level, its LUMO is a state of its box. The dipole is the whole cell's, and is positive where its positive end is on top.", "in_order": [{"state": "the surface before the step", "is": "a minimum", "stiff_vibrations_per_cm": [2176, 2184], "bonded_neighbours_Å": {"C30": "Si46 1.84, Si14 1.84, Si15 1.85", "Si50": "C82 1.88, C86 1.88, C85 1.88"}, "loewdin_charges_e": {"C30": -0.8, "Si50": 0.83, "mean of all atoms": 0.04}, "moments_muB": {"cell": 0.0, "C30": 0.57, "Si50": -0.55}, "gap_eV": {"r²SCAN+rVV10": 1.09, "HSE06-D3(BJ)": 1.58}, "band_edges_from_the_vacuum_eV": {"r²SCAN+rVV10": {"highest_filled": -5.36, "lowest_empty": -4.27}, "HSE06-D3(BJ)": {"highest_filled": -5.56, "lowest_empty": -3.98}}, "dipole_e_Å": -2.43}, {"state": "the arriving gas", "is": "a molecule of SiHCl", "stiff_vibrations_per_cm": [2000], "bonded_neighbours_Å": {"Si223": "H225 1.53, Cl224 2.08"}, "loewdin_charges_e": {"Si223": 0.46, "mean of all atoms": 0.06}, "homo_lumo_gap_eV": {"r²SCAN+rVV10": 2.43, "HSE06-D3(BJ)": 3.25}}, {"state": "the path's start", "is": "no minimum, but the point from which DFT's free relaxation began, as the potential's search placed it", "energy_eV": -0.23, "lengths_Å": {"Si223–C30": 4.23, "Si223–Si50": 4.78}}, {"state": "the path's end", "is": "a minimum", "energy_eV": -4.81, "lengths_Å": {"Si223–C30": 1.93, "Si223–Si50": 2.53}, "stiff_vibrations_per_cm": [2181, 2190, 2204], "bonded_neighbours_Å": {"C30": "Si46 1.89, Si14 1.90, Si15 1.91, Si223 1.93", "Si50": "C86 1.89, C82 1.89, C85 1.93, Si223 2.53", "Si223": "H225 1.48, C30 1.93, Cl224 2.08, Si50 2.53"}, "loewdin_charges_e": {"C30": -0.98, "Si50": 0.82, "Si223": 0.69, "mean of all atoms": 0.04}, "gap_eV": {"r²SCAN+rVV10": 3.19, "HSE06-D3(BJ)": 3.83}, "dipole_e_Å": -2.53}]}, "structures": {"about": "Positions in Å of the reacting groups and the atoms that hold them, with the vacuum along +z. The slab is periodic in its plane, so two bonded atoms may be printed a cell apart. The minima and saddles are r²SCAN+rVV10's.", "the path's start": "Si14 3.06 8.80 12.76; Si15 6.15 8.79 12.76; C30 4.61 9.53 12.07; Si46 4.61 9.76 10.24; Si50 3.09 12.41 10.19; C82 3.07 10.63 9.60; C85 1.54 13.32 9.61; C86 4.62 13.32 9.61; Si223 3.41 12.39 14.96; Cl224 4.15 14.09 15.89; H225 4.21 11.41 15.82", "the path's end": "Si14 3.03 8.79 12.73; Si15 6.07 8.89 12.76; C30 4.51 9.80 12.12; Si46 4.59 9.75 10.23; Si50 3.16 12.37 10.29; C82 3.06 10.62 9.59; C85 1.58 13.30 9.66; C86 4.64 13.32 9.59; Si223 3.90 11.57 12.57; Cl224 5.17 12.65 13.82; H225 2.78 11.45 13.52"}, "run_times": ["relaxations with the learned potential PET-MAD and D3(BJ) (222 atoms): 46 s on 8 vCPUs (AMD EPYC).", "r²SCAN+rVV10 relaxation in our DFT code, with the learned potential PET-MAD choosing the steps, 4 runs (222 to 225 atoms): 60 to 701 s each on 16 vCPUs (AMD EPYC).", "r²SCAN+rVV10 single point in our DFT code, with a search for lower electronic states, 6 runs (222 to 225 atoms): 210 to 553 s each on 16 vCPUs (AMD EPYC, Intel Xeon).", "search for the step's paths with the learned potential PET-MAD and D3(BJ) (225 atoms): 5,840 s on 16 vCPUs (AMD EPYC).", "r²SCAN+rVV10 relaxation of a molecule in our DFT code, with the learned potential PET-MAD choosing the steps (3 atoms): 22 s on 8 vCPUs (Intel Xeon).", "r²SCAN+rVV10 single point of a molecule in our DFT code, with a search for lower electronic states (3 atoms): 26 s on 8 vCPUs (AMD EPYC).", "r²SCAN+rVV10 search for saddles and their ends in our DFT code, with the learned potential PET-MAD choosing the steps (225 atoms): 1,087 s on 16 vCPUs (AMD EPYC).", "rev-vdW-DF2 single point of a molecule in our DFT code, with a search for lower electronic states (3 atoms): 26 s on 8 vCPUs (AMD EPYC).", "RPBE single point of a molecule in our DFT code, with a search for lower electronic states (3 atoms): 14 s on 8 vCPUs (AMD EPYC).", "HSE06-D3(BJ) single point of a molecule in our DFT code, with a search for lower electronic states (3 atoms): 21 s on 8 vCPUs (AMD EPYC).", "rev-vdW-DF2 single point in our DFT code, with a search for lower electronic states, 2 runs (222 to 225 atoms): 112 to 191 s each on 16 vCPUs (AMD EPYC).", "RPBE single point in our DFT code, with a search for lower electronic states, 2 runs (222 to 225 atoms): 119 to 183 s each on 16 vCPUs (AMD EPYC).", "HSE06-D3(BJ) single point in our DFT code, with a search for lower electronic states, 2 runs (222 to 225 atoms): 26 to 29 s each on one H200.", "r²SCAN+rVV10 force constants by finite differences in our DFT code, 2 runs (222 to 225 atoms): 1,265 to 3,196 s each on 16 vCPUs (AMD EPYC).", "r²SCAN+rVV10 force constants by finite differences in our DFT code (3 atoms): 46 s on 8 vCPUs (AMD EPYC)."]}